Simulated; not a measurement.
{"formula": "C32H34B2N4O4", "space_group": "P-1", "property": "band gap", "method": {"name": "HSE06, without phonons or spin–orbit coupling, but for the values that name the coupling", "program": "dft", "known_error": ""}, "notes": ["Coordinates of k are in the reciprocal axes of the conventional cell."], "values": {"band_gap_eV": 1.65, "gap_type": "indirect, but nearly direct", "valence_top_at": "zone-boundary point k = (0, 0.5, −0.5)", "conduction_bottom_at": "Γ", "least_direct_gap_eV": 1.68, "least_direct_gap_at": "zone-boundary point k = (0, 0, 0.5)", "band_gap_with_spin_orbit_eV": 1.65}, "structure": {"cell": {"a": 7.816, "b": 10.07, "c": 10.341, "alpha": 108.06, "beta": 106.83, "gamma": 104.47}, "sites": [["C", "2i", -0.006, 0.2788, 0.4444], ["C", "2i", 0.0089, 0.0306, 0.3527], ["C", "2i", 0.0293, 0.1949, 0.0424], ["C", "2i", 0.0901, 0.8735, 0.6054], ["C", "2i", 0.1853, 0.3441, 0.457], ["C", "2i", 0.1914, 0.0883, 0.3613], ["C", "2i", 0.1771, 0.4759, 0.1543], ["C", "2i", 0.1993, 0.3388, 0.1008], ["C", "2i", 0.2711, 0.5233, 0.8319], ["C", "2i", 0.286, 0.2463, 0.4139], ["C", "2i", 0.3052, 0.7593, 0.2721], ["C", "2i", 0.3302, 0.6127, 0.2128], ["C", "2i", 0.38, 0.3369, 0.1054], ["C", "2i", 0.4496, 0.5484, 0.5218], ["C", "2i", 0.4652, 0.525, 0.8369], ["C", "2i", 0.4916, 0.3899, 0.7847], ["H", "2i", 0.0239, 0.1089, 0.9443], ["H", "2i", 0.0644, 0.09, 0.6887], ["H", "2i", 0.1064, 0.7872, 0.9863], ["H", "2i", 0.0806, 0.6469, 0.5248], ["H", "2i", 0.0368, 0.4758, 0.1493], ["H", "2i", 0.0362, 0.1475, 0.125], ["H", "2i", 0.1676, 0.4083, 0.7867], ["H", "2i", 0.1538, 0.7453, 0.2274], ["H", "2i", 0.2354, 0.9239, 0.6148], ["H", "2i", 0.2138, 0.578, 0.7627], ["H", "2i", 0.268, 0.017, 0.3283], ["H", "2i", 0.2799, 0.5825, 0.9433], ["H", "2i", 0.3566, 0.8047, 0.3933], ["H", "2i", 0.372, 0.2842, 0.7441], ["H", "2i", 0.3879, 0.8422, 0.2436], ["H", "2i", 0.4311, 0.026, 0.8925], ["H", "2i", 0.4997, 0.8119, 0.7441], ["B", "2i", 0.4197, 0.1869, 0.0549], ["O", "2i", 0.3952, 0.1145, 0.9123], ["O", "2i", 0.486, 0.1288, 0.1552], ["N", "2i", 0.2677, 0.4927, 0.5081], ["N", "2i", 0.464, 0.3012, 0.4215]], "relaxed_in": "r²SCAN+rVV10", "starting_structure": "a measured one from the Crystallography Open Database"}, "ground_state": {"method": "r²SCAN+rVV10", "program": "dft", "energy_above_hull_meV_per_atom": 167, "band_gap_eV": 1.03, "magnetic_order": "none"}, "notes_on_the_results": {"notes": ["Spin–orbit coupling doesn't change the gap in r²SCAN on this structure, and so is taken not to change HSE06's.", "The remaining notes are on the crystal's structure and ground state.", "Its volume ends 8% smaller than in the measured structure from which it began. The calculation leaves out thermal and zero-point expansion."]}, "run_times": {"this_property": ["HSE06 single point with band energies (76 atoms, 18 k-points, bands at 6 k-points): 35 s on 32 vCPUs (Intel Xeon).", "r²SCAN single point, 2 runs (76 atoms): 9 s (18 k-points) and 22 s (80 k-points) on 16 vCPUs (AMD EPYC).", "r²SCAN single point with band energies, 2 runs (76 atoms, 18 k-points): 17 s (bands at 64 k-points) and 17 s (bands at 21 k-points) on 16 vCPUs (AMD EPYC).", "r²SCAN+SOC single point with band energies (76 atoms, 18 k-points, with a search for the band edges over many further k-points): 24 s on 16 vCPUs (AMD EPYC).", "Together these used 42 vCPU-minutes.", "Of these, the runs added for a study of the band edges with spin–orbit coupling (methods run: r²SCAN, r²SCAN+SOC) used 24 vCPU-minutes.", "A calculation may also rest on runs that weren't added for it."]}}